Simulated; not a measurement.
{"series": "Atoms on a site of Sn, beside an adatom of H, in monolayer SnS₂", "what_changes": "what is put in", "about": "These values are gathered from the members' own records, and the series may have further members that aren't given here. A pair of members is compared in the methods that have both. The methods disagree on it if two put it in opposite orders, each by more than any stated margin, and it's otherwise too close to tell if one is within that margin. Signs are counted likewise. A percentage is null where the mean size is within the margin. Agreement between methods doesn't show that they're right.", "quantities": [{"quantity": "the neutral defect's formation energy, with every element from its own phase, in eV", "methods_and_checks": ["Plane-wave DFT, of single defects or pairs in free-standing monolayers, in cells of 72 to 252 sites at Γ, with no spin–orbit coupling. Each charge's lowest shape and spin was searched for, and charged cells are corrected to a lone defect. HSE06, r²SCAN+rVV10 and rev-vdW-DF2 are relaxed on their own lattices. The screened hybrid, whose exact exchange follows the sheet's screening, is a single point on HSE06's structure. X_Y is X on a site of Y, v a vacancy, ad an adatom and i an interstitial. The levels missed their lab check, by about 15% of the gap against 12 that were measured on substrates, and ordered those no better than chance. HSE06's type of doping was right in 24 of 26 cases. No formation energy was checked against a measurement."], "members": [{"member": "v_Sn–H_ad", "HSE06": 3.58, "r²SCAN+rVV10": 3.88, "rev-vdW-DF2": 3.19}, {"member": "C_Sn–H_ad", "HSE06": 4.22, "r²SCAN+rVV10": 4.37, "rev-vdW-DF2": 3.84}, {"member": "Na_Sn–H_ad", "note": "At the charge 0, r²SCAN+rVV10 has another shape or spin than HSE06, and rev-vdW-DF2 starts from that. At the charge 0 the same atoms were 0.1 eV lower as another defect, in HSE06, which isn't counted.", "HSE06": 1.14, "r²SCAN+rVV10": 1.3, "rev-vdW-DF2": 1.0}, {"member": "Mg_Sn–H_ad", "HSE06": -0.28, "r²SCAN+rVV10": -0.28, "rev-vdW-DF2": -0.39}, {"member": "Al_Sn–H_ad", "HSE06": -1.58, "r²SCAN+rVV10": -1.42, "rev-vdW-DF2": -1.44}, {"member": "Si_Sn–H_ad", "note": "A carrier spreads over the cell, so this value depends on the cell's size. In r²SCAN+rVV10 it moves by +0.18 eV from Γ to the zone's boundary.", "HSE06": 0.61, "r²SCAN+rVV10": 0.61, "rev-vdW-DF2": 0.23}, {"member": "Cu_Sn–H_ad", "HSE06": 1.76, "r²SCAN+rVV10": 1.71, "rev-vdW-DF2": 1.49}, {"member": "Zn_Sn–H_ad", "note": "At the charge 0, r²SCAN+rVV10 has another shape or spin than HSE06, and rev-vdW-DF2 starts from that.", "HSE06": 1.02, "r²SCAN+rVV10": 1.03, "rev-vdW-DF2": 0.91}, {"member": "Ga_Sn–H_ad", "HSE06": -0.36, "r²SCAN+rVV10": -0.2, "rev-vdW-DF2": -0.19}, {"member": "Ge_Sn–H_ad", "HSE06": 1.24, "r²SCAN+rVV10": 1.3, "rev-vdW-DF2": 0.98}, {"member": "As_Sn–H_ad", "HSE06": 1.32, "r²SCAN+rVV10": 1.43, "rev-vdW-DF2": 1.06}, {"member": "Ag_Sn–H_ad", "HSE06": 2.19, "r²SCAN+rVV10": 2.09, "rev-vdW-DF2": 1.8}, {"member": "Cd_Sn–H_ad", "HSE06": 1.34, "r²SCAN+rVV10": 1.22, "rev-vdW-DF2": 1.13}, {"member": "In_Sn–H_ad", "HSE06": -0.25, "r²SCAN+rVV10": -0.22, "rev-vdW-DF2": -0.05}, {"member": "Sb_Sn–H_ad", "HSE06": 1.09, "r²SCAN+rVV10": 1.19, "rev-vdW-DF2": 0.86}, {"member": "Pb_Sn–H_ad", "HSE06": 1.51, "r²SCAN+rVV10": 1.48, "rev-vdW-DF2": 1.32}, {"member": "Bi_Sn–H_ad", "HSE06": 0.98, "r²SCAN+rVV10": 1.04, "rev-vdW-DF2": 0.77}], "agreement": {"margin": 0.1, "all methods": {"on_each_member's_sign": {"agree": 16, "disagree": 0, "too_close_to_tell": 1}, "on_each_pair's_order": {"agree": 119, "disagree": 0, "too_close_to_tell": 17}}, "r²SCAN+rVV10 against HSE06": {"on_each_member's_sign": {"agree": 17, "disagree": 0}, "on_each_pair's_order": {"agree": 123, "disagree": 0, "too_close_to_tell": 13}, "mean_difference": 0.0588, "mean_absolute_difference_as_percent_of_the_mean_size": 6.5, "mean_absolute_difference_in_changes_between_members_as_percent_of_their_mean_size": 8.2}, "rev-vdW-DF2 against HSE06": {"on_each_member's_sign": {"agree": 16, "disagree": 0, "too_close_to_tell": 1}, "on_each_pair's_order": {"agree": 123, "disagree": 0, "too_close_to_tell": 13}, "mean_difference": -0.178, "mean_absolute_difference_as_percent_of_the_mean_size": 16.5, "mean_absolute_difference_in_changes_between_members_as_percent_of_their_mean_size": 13.7}}}, {"quantity": "the (+1/0) level, in eV above the middle of each method's own gap", "methods_and_checks": ["Plane-wave DFT, of single defects or pairs in free-standing monolayers, in cells of 72 to 252 sites at Γ, with no spin–orbit coupling. Each charge's lowest shape and spin was searched for, and charged cells are corrected to a lone defect. HSE06, r²SCAN+rVV10 and rev-vdW-DF2 are relaxed on their own lattices. The screened hybrid, whose exact exchange follows the sheet's screening, is a single point on HSE06's structure. X_Y is X on a site of Y, v a vacancy, ad an adatom and i an interstitial. The levels missed their lab check, by about 15% of the gap against 12 that were measured on substrates, and ordered those no better than chance. HSE06's type of doping was right in 24 of 26 cases. No formation energy was checked against a measurement."], "members": [{"member": "v_Sn–H_ad", "note": "HSE06's gap is 2.52 eV.", "HSE06": 0.5, "screened hybrid": 0.46, "r²SCAN+rVV10": 0.37, "rev-vdW-DF2": 0.28}, {"member": "C_Sn–H_ad", "note": "HSE06's gap is 2.52 eV.", "HSE06": 0.22, "screened hybrid": 0.16, "r²SCAN+rVV10": 0.13, "rev-vdW-DF2": 0.13}, {"member": "Na_Sn–H_ad", "note": "HSE06's gap is 2.52 eV. At the charge 0, r²SCAN+rVV10 has another shape or spin than HSE06, and rev-vdW-DF2 starts from that. At the charge +1 the same atoms were 0.3 eV lower as another defect, in HSE06, which isn't counted. At the charge 0 the same atoms were 0.1 eV lower as another defect, in HSE06, which isn't counted.", "HSE06": -0.41, "screened hybrid": -0.41, "r²SCAN+rVV10": -0.48}, {"member": "Mg_Sn–H_ad", "note": "HSE06's gap is 2.52 eV. In HSE06 the charge 0 is never the lowest (negative U).", "HSE06": -0.25, "screened hybrid": -0.41, "r²SCAN+rVV10": -0.53, "rev-vdW-DF2": -0.35}, {"member": "Al_Sn–H_ad", "note": "HSE06's gap is 2.52 eV. In HSE06 and the screened hybrid the perfect sheet's own level for trapped holes is deeper than this one or within 0.2 eV of it, so in this step the defect holds them little better, if at all. In HSE06 the charge +1 is never the lowest (negative U).", "HSE06": -1.15, "screened hybrid": -1.16, "r²SCAN+rVV10": -1.18, "rev-vdW-DF2": -1.04}, {"member": "Si_Sn–H_ad", "note": "HSE06's gap is 2.52 eV. A carrier spreads over the cell, so this is a shallow, band-like level whose depth is mostly set by the cell's size, above all in the screened hybrid. In r²SCAN+rVV10 it moves by +0.17 eV from Γ to the zone's boundary.", "HSE06": 0.78, "screened hybrid": 0.84, "r²SCAN+rVV10": 0.55, "rev-vdW-DF2": 0.32}, {"member": "Cu_Sn–H_ad", "note": "HSE06's gap is 2.52 eV. At the charge +1, r²SCAN+rVV10 has another shape or spin than HSE06, and rev-vdW-DF2 starts from that.", "HSE06": -0.42, "screened hybrid": -0.59, "r²SCAN+rVV10": -0.85, "rev-vdW-DF2": -0.73}, {"member": "Zn_Sn–H_ad", "note": "HSE06's gap is 2.52 eV. At the charge 0, r²SCAN+rVV10 has another shape or spin than HSE06, and rev-vdW-DF2 starts from that. In HSE06 the charge 0 is never the lowest (negative U).", "HSE06": 0.0, "screened hybrid": -0.15, "r²SCAN+rVV10": -0.38, "rev-vdW-DF2": -0.21}, {"member": "Ga_Sn–H_ad", "note": "HSE06's gap is 2.52 eV. In HSE06 the perfect sheet's own level for trapped holes is deeper than this one or within 0.2 eV of it, so in this step the defect holds them little better, if at all. In HSE06 the charge +1 is never the lowest (negative U).", "HSE06": -1.06, "screened hybrid": -1.07, "r²SCAN+rVV10": -1.07, "rev-vdW-DF2": -0.92}, {"member": "Ge_Sn–H_ad", "note": "HSE06's gap is 2.52 eV.", "HSE06": 0.54, "screened hybrid": 0.49, "r²SCAN+rVV10": 0.38, "rev-vdW-DF2": 0.27}, {"member": "As_Sn–H_ad", "note": "HSE06's gap is 2.52 eV.", "HSE06": -0.57, "screened hybrid": -0.56, "r²SCAN+rVV10": -0.61, "rev-vdW-DF2": -0.64}, {"member": "Ag_Sn–H_ad", "note": "HSE06's gap is 2.52 eV. At the charge +1, r²SCAN+rVV10 has another shape or spin than HSE06, and rev-vdW-DF2 starts from that.", "HSE06": -0.64, "screened hybrid": -0.83, "r²SCAN+rVV10": -0.85, "rev-vdW-DF2": -0.73}, {"member": "Cd_Sn–H_ad", "note": "HSE06's gap is 2.52 eV. At the charge +1 the same atoms were 0.2 eV lower as another defect, in r²SCAN+rVV10's rough search, which isn't counted.", "HSE06": -0.29, "screened hybrid": -0.48, "r²SCAN+rVV10": -0.76, "rev-vdW-DF2": -0.58}, {"member": "In_Sn–H_ad", "note": "HSE06's gap is 2.52 eV. In HSE06 and the screened hybrid the perfect sheet's own level for trapped holes is deeper than this one or within 0.2 eV of it, so in this step the defect holds them little better, if at all. At the charge +1, r²SCAN+rVV10 has another shape or spin than HSE06, and rev-vdW-DF2 starts from that. In HSE06 the charge +1 is never the lowest (negative U).", "HSE06": -1.35, "screened hybrid": -1.39, "r²SCAN+rVV10": -1.17}, {"member": "Sb_Sn–H_ad", "note": "HSE06's gap is 2.52 eV.", "HSE06": -0.32, "screened hybrid": -0.29, "r²SCAN+rVV10": -0.34, "rev-vdW-DF2": -0.43}, {"member": "Pb_Sn–H_ad", "note": "HSE06's gap is 2.52 eV.", "HSE06": -0.09, "screened hybrid": -0.13, "r²SCAN+rVV10": -0.19, "rev-vdW-DF2": -0.22}, {"member": "Bi_Sn–H_ad", "note": "HSE06's gap is 2.52 eV.", "HSE06": -0.84, "screened hybrid": -0.84, "r²SCAN+rVV10": -0.83, "rev-vdW-DF2": -0.79}], "agreement": {"margin": 0.1, "all methods": {"on_each_member's_sign": {"agree": 15, "disagree": 0, "too_close_to_tell": 2}, "on_each_pair's_order": {"agree": 109, "disagree": 3, "too_close_to_tell": 24}}, "screened hybrid against HSE06": {"on_each_member's_sign": {"agree": 15, "disagree": 0, "too_close_to_tell": 2}, "on_each_pair's_order": {"agree": 121, "disagree": 0, "too_close_to_tell": 15}, "mean_difference": -0.0594, "mean_absolute_difference_as_percent_of_the_mean_size": 12.8, "mean_absolute_difference_in_changes_between_members_as_percent_of_their_mean_size": 13.0}, "r²SCAN+rVV10 against HSE06": {"on_each_member's_sign": {"agree": 15, "disagree": 0, "too_close_to_tell": 2}, "on_each_pair's_order": {"agree": 111, "disagree": 3, "too_close_to_tell": 22}, "mean_difference": -0.145, "mean_absolute_difference_as_percent_of_the_mean_size": 30.1, "mean_absolute_difference_in_changes_between_members_as_percent_of_their_mean_size": 27.8}, "rev-vdW-DF2 against HSE06": {"on_each_member's_sign": {"agree": 13, "disagree": 0, "too_close_to_tell": 2}, "on_each_pair's_order": {"agree": 90, "disagree": 0, "too_close_to_tell": 15}, "mean_difference": -0.137, "mean_absolute_difference_as_percent_of_the_mean_size": 34.6, "mean_absolute_difference_in_changes_between_members_as_percent_of_their_mean_size": 27.7}}}, {"quantity": "the (0/-1) level, in eV above the middle of each method's own gap", "methods_and_checks": ["Plane-wave DFT, of single defects or pairs in free-standing monolayers, in cells of 72 to 252 sites at Γ, with no spin–orbit coupling. Each charge's lowest shape and spin was searched for, and charged cells are corrected to a lone defect. HSE06, r²SCAN+rVV10 and rev-vdW-DF2 are relaxed on their own lattices. The screened hybrid, whose exact exchange follows the sheet's screening, is a single point on HSE06's structure. X_Y is X on a site of Y, v a vacancy, ad an adatom and i an interstitial. The levels missed their lab check, by about 15% of the gap against 12 that were measured on substrates, and ordered those no better than chance. HSE06's type of doping was right in 24 of 26 cases. No formation energy was checked against a measurement."], "members": [{"member": "v_Sn–H_ad", "note": "HSE06's gap is 2.52 eV.", "HSE06": 0.55, "screened hybrid": 0.49, "r²SCAN+rVV10": 0.42, "rev-vdW-DF2": 0.69}, {"member": "C_Sn–H_ad", "note": "HSE06's gap is 2.52 eV. At the charge -1 the same atoms were 1.2 eV lower as another defect, in r²SCAN+rVV10's rough search, which isn't counted.", "HSE06": 1.07, "screened hybrid": 1.11, "r²SCAN+rVV10": 0.92, "rev-vdW-DF2": 0.75}, {"member": "Na_Sn–H_ad", "note": "HSE06's gap is 2.52 eV. At the charge 0, r²SCAN+rVV10 has another shape or spin than HSE06, and rev-vdW-DF2 starts from that. At the charge 0 the same atoms were 0.1 eV lower as another defect, in HSE06, which isn't counted. In HSE06 the charge -1 is never the lowest (negative U).", "HSE06": 0.98, "screened hybrid": 0.8, "r²SCAN+rVV10": 0.57, "rev-vdW-DF2": 0.71}, {"member": "Mg_Sn–H_ad", "note": "HSE06's gap is 2.52 eV. In HSE06 the charge 0 is never the lowest (negative U).", "HSE06": -0.41, "screened hybrid": -0.42, "r²SCAN+rVV10": -0.42, "rev-vdW-DF2": -0.25}, {"member": "Al_Sn–H_ad", "note": "HSE06's gap is 2.52 eV.", "HSE06": 1.58, "screened hybrid": 1.62}, {"member": "Si_Sn–H_ad", "note": "HSE06's gap is 2.52 eV. A carrier spreads over the cell at one of the two charges, so this value depends on the cell's size. In r²SCAN+rVV10 it moves by -0.00 eV from Γ to the zone's boundary. At the charge -1, r²SCAN+rVV10 has another shape or spin than HSE06, and rev-vdW-DF2 starts from that. At the charge -1 the carrier is lower when spread over the cell in r²SCAN+rVV10, where a higher state that holds it is counted. At the charge -1 the same atoms were 0.3 eV lower as another defect, in r²SCAN+rVV10's rough search, which isn't counted.", "HSE06": 1.29, "screened hybrid": 1.29, "r²SCAN+rVV10": 1.27, "rev-vdW-DF2": 1.04}, {"member": "Cu_Sn–H_ad", "note": "HSE06's gap is 2.52 eV.", "HSE06": 0.34, "screened hybrid": 0.39, "r²SCAN+rVV10": 0.56, "rev-vdW-DF2": 0.71}, {"member": "Zn_Sn–H_ad", "note": "HSE06's gap is 2.52 eV. At the charge 0, r²SCAN+rVV10 has another shape or spin than HSE06, and rev-vdW-DF2 starts from that. In HSE06 the charge 0 is never the lowest (negative U).", "HSE06": -0.16, "screened hybrid": -0.15, "r²SCAN+rVV10": -0.04, "rev-vdW-DF2": 0.09}, {"member": "Ga_Sn–H_ad", "note": "HSE06's gap is 2.52 eV. At the charge -1 the carrier is lower when spread over the cell in r²SCAN+rVV10, where a higher state that holds it is counted. In HSE06 the charge -1 is never the lowest (negative U).", "HSE06": 1.86, "screened hybrid": 1.87, "r²SCAN+rVV10": 1.71}, {"member": "Ge_Sn–H_ad", "note": "HSE06's gap is 2.52 eV.", "HSE06": 0.95, "screened hybrid": 0.99, "r²SCAN+rVV10": 0.91, "rev-vdW-DF2": 0.74}, {"member": "As_Sn–H_ad", "note": "HSE06's gap is 2.52 eV. At the charge -1 the carrier is lower when spread over the cell in HSE06 and r²SCAN+rVV10, where a higher state that holds it is counted. In HSE06 the charge -1 is never the lowest (negative U).", "HSE06": 1.9, "screened hybrid": 1.91, "r²SCAN+rVV10": 1.71}, {"member": "Ag_Sn–H_ad", "note": "HSE06's gap is 2.52 eV.", "HSE06": 0.57, "screened hybrid": 0.56, "r²SCAN+rVV10": 0.65, "rev-vdW-DF2": 0.77}, {"member": "Cd_Sn–H_ad", "note": "HSE06's gap is 2.52 eV.", "HSE06": -0.21, "screened hybrid": -0.2, "r²SCAN+rVV10": -0.06, "rev-vdW-DF2": 0.08}, {"member": "In_Sn–H_ad", "note": "HSE06's gap is 2.52 eV.", "HSE06": 1.57, "screened hybrid": 1.57}, {"member": "Sb_Sn–H_ad", "note": "HSE06's gap is 2.52 eV. At the charge -1 the carrier is lower when spread over the cell in HSE06, where a higher state that holds it is counted.", "HSE06": 1.73, "screened hybrid": 1.75}, {"member": "Pb_Sn–H_ad", "note": "HSE06's gap is 2.52 eV.", "HSE06": 0.47, "screened hybrid": 0.5, "r²SCAN+rVV10": 0.48, "rev-vdW-DF2": 0.41}, {"member": "Bi_Sn–H_ad", "note": "HSE06's gap is 2.52 eV.", "HSE06": 1.54, "screened hybrid": 1.55}], "agreement": {"margin": 0.1, "all methods": {"on_each_member's_sign": {"agree": 15, "disagree": 0, "too_close_to_tell": 2}, "on_each_pair's_order": {"agree": 112, "disagree": 2, "too_close_to_tell": 22}}, "screened hybrid against HSE06": {"on_each_member's_sign": {"agree": 17, "disagree": 0}, "on_each_pair's_order": {"agree": 125, "disagree": 0, "too_close_to_tell": 11}, "mean_difference": 0.000588, "mean_absolute_difference_as_percent_of_the_mean_size": 3.1, "mean_absolute_difference_in_changes_between_members_as_percent_of_their_mean_size": 5.5}, "r²SCAN+rVV10 against HSE06": {"on_each_member's_sign": {"agree": 11, "disagree": 0, "too_close_to_tell": 2}, "on_each_pair's_order": {"agree": 64, "disagree": 1, "too_close_to_tell": 13}, "mean_difference": -0.04, "mean_absolute_difference_as_percent_of_the_mean_size": 15.6, "mean_absolute_difference_in_changes_between_members_as_percent_of_their_mean_size": 22.5}, "rev-vdW-DF2 against HSE06": {"on_each_member's_sign": {"agree": 9, "disagree": 0, "too_close_to_tell": 2}, "on_each_pair's_order": {"agree": 36, "disagree": 1, "too_close_to_tell": 18}, "mean_difference": 0.0273, "mean_absolute_difference_as_percent_of_the_mean_size": 36.0, "mean_absolute_difference_in_changes_between_members_as_percent_of_their_mean_size": 44.8}}}]}